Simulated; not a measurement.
{"formula": "TaON", "space_group": "C2/m", "property": "refractive index and optical absorption", "method": {"name": "r²SCAN by independent particles, moved to HSE06's gap, without excitons, local fields, phonons or spin–orbit coupling", "program": "dft", "known_error": "In our tests on 54 crystals with direct gaps over 1.2 eV, it missed the refractive index measured below the gap by 3% on average, while Abbe numbers were about a quarter too high, and absorption near the edge was often only half the measured."}, "notes": ["The onsets share the error of HSE06's gap. In our tests on 25 oxides of early transition metals to which it gave 2 to 4 eV, HSE06 missed the measured gap, mostly an edge of absorption, by 0.4 eV on average, and was usually too wide.", "Coordinates of k are in the reciprocal axes of the conventional cell.", "The remaining notes are on the crystal's structure and ground state.", "A real form can lie above another if it is made at high pressure or temperature. DFT can also misrank two forms, as r²SCAN puts rutile above anatase, and hcp Co above bcc.", "The gap in r²SCAN is typically 20 to 30% too narrow, by our tests."], "values": {"refractive_index_at_long_wavelengths": 2.48, "electronic_permittivity": 6.13, "refractive_index_at_589_nm": 2.61, "refractive_index_at_589_nm_by_polarisation": {"perpendicular to the ab plane": 2.5, "along b": 2.55, "along a": 2.76}, "birefringence_at_long_wavelengths": 0.201, "birefringence_at_589_nm": 0.262, "abbe_number": 15, "onset_of_direct_absorption_at_1_per_μm_eV": 3.66, "onset_above_band_gap_eV": 0.25, "onset_of_direct_absorption_at_10_per_μm_eV": 3.71, "direct_absorption_at_589_nm_per_μm": 0, "efficiency_of_an_ideal_solar_cell_0.5_μm_thick_by_direct_absorption_percent": 0.6}, "structure": {"cell": {"a": 13.062, "b": 3.857, "c": 6.722, "beta": 107.68}, "sites": [["Ta", "4i", 0.1023, 0, 0.2078], ["Ta", "4i", 0.1885, 0, 0.8049], ["O", "4i", 0.1403, 0, 0.5065], ["O", "4i", 0.3649, 0, 0.7893], ["N", "4i", 0.0543, 0, 0.863], ["N", "4i", 0.2586, 0, 0.1476]], "relaxed_in": "r²SCAN", "starting_structure": "a measured one from the Crystallography Open Database"}, "measured": ["The measured optical gap is about 2.15 eV, at an unstated temperature, taken here to be of the form with space group C2/m (quoted by Lüdtke et al., Inorganic Chemistry, 2014).", "A measured optical gap includes the effect of vibrations, which usually narrow it, by as much as 1 eV in the widest gaps. The exciton's binding lowers it too, and only some calculations include that. It can lie above a calculated one where the gap is indirect or forbidden, or where it is read from a Tauc plot, which depends on the kind of transition that is assumed."], "ground_state": {"method": "r²SCAN", "program": "dft", "energy_above_hull_meV_per_atom": 42, "magnetic_order": "none"}, "notes_on_the_results": {"notes": ["Every transition is moved up by 0.78 eV, which makes the least direct gap 3.66 eV, as in HSE06. The band gap in HSE06 is 3.41 eV, and without phonons nothing is absorbed between the two.", "The transition across r²SCAN's least direct gap, at the zone-boundary point k = (1, 0, 0), is allowed: its Kane energy 2|p|²/m is 2.1 eV, as a mean over polarisations. That is summed over the 2 transitions within about 0.03 eV of the lowest.", "Some polarisation reaches 1 per μm at 3.66 eV, and at 3.88 eV all of them do, a spread of 0.22 eV.", "Up to 11 eV, the mean ε₂, smoothed, has peaks of 5.1 at 4.0 eV, 9.0 at 5.6 eV and 5.3 at 10.3 eV.", "The remaining notes are on the crystal's structure and ground state.", "The crystal lies 42 meV per atom above another structure of this formula, a measured one (COD 1525454) in space group P2_1/c."]}, "run_times": {"this_property": ["HSE06 single point with band energies (12 atoms, 72 k-points, bands at 7 k-points): 74 s on 16 vCPUs (AMD EPYC).", "r²SCAN single point with independent-particle optics, 2 runs (12 atoms, 120 k-points): 16 s (1 k-point for the optics, 40 empty bands) and 8.8 min (56 empty bands) on 4 vCPUs (Intel Xeon).", "Together these used 56 vCPU-minutes."]}}